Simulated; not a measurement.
{"series": "Zn in place of Te at the dislocations of ZnTe", "what_changes": "the dislocation", "about": "These values are gathered from the members' own records, and the series may have further members that aren't given here. A pair of members is compared in the methods that have both. The methods disagree on it if two put it in opposite orders, each by more than any stated margin, and it's otherwise too close to tell if one is within that margin. Signs are counted likewise. A percentage is null where the mean size is within the margin. Agreement between methods doesn't show that they're right.", "quantities": [{"quantity": "the binding energy at the best place found, with the Fermi level at mid-gap unless a note says otherwise, in eV (positive for attraction)", "methods_and_checks": ["Plane-wave PAW DFT, on periodic arrays of dislocations 1 to 4 nm apart. r²SCAN relaxed the structures, and the other methods are single points. This kind of calculation missed its small check against measurements. In Si, r²SCAN binds neutral O 44% and neutral B 90% more strongly than measured, and neutral Au 53% more weakly, though measurements average over sites. A weaker check of sites, mostly against images of nitride alloys, passed with 9 of 10: in eight cases in GaN, AlN and diamond (four from one experiment) r²SCAN puts the solute on the observed side of the core, as its size alone would, and in GaN it picks the dislocation that gathers more Al, but not the one that gathers more Mg. Binding energies in other hosts, and the charge levels, are unchecked."], "members": [{"member": "30° Shockley partial (Te core)", "note": "Its charge is +2 at the core and 0 in the perfect crystal. Its record lists doubts.", "r²SCAN": 1.78, "HSE06": 2.16, "dielectric-dependent r²SCAN hybrid": 2.0}, {"member": "30° Shockley partial (Zn core)", "note": "Its charge is −2 at the core and 0 in the perfect crystal. Its record lists doubts."}, {"member": "perfect screw dislocation (glide set)", "r²SCAN": 1.77, "HSE06": 1.84, "dielectric-dependent r²SCAN hybrid": 1.89}]}]}